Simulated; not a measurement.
{"material": "amorphous Sc₂O₃ on InP", "family": "amorphous insulators on silicon, germanium and other cubic channels", "design": {"channel": "InP", "host": "Sc", "guest": "Sc", "share": 0.4, "nitrogen": 0}, "what": "one periodic stack of amorphous Sc₂O₃ and InP(001), with two interfaces", "formula": "In48Sc58O99P40", "method": "A stack is periodic, with two abrupt interfaces on InP(001), and has no native oxide, interlayer, hydrogen or fixed charge. Both of the channel's faces end in In. The insulator has just enough extra anions to take the electrons of the faces' cut bonds. The insulator was melted and quenched between the faces by the learned potential PET-MAD, with every mass set to 25 u, under restraints that keep the channel whole, its back bonds free of anions, the anions apart and the film unpolarised. Then r²SCAN relaxed it for up to about eight steps at one k-point, with the channel's inner planes held, and lined up the two sides by the potentials at their atoms. The insulator's edges are medians over 6 cells of the glass alone, which PET-MAD quenched and r²SCAN relaxed. They are from PBE0 with 1/ε∞ of exact exchange, in one snapshot of PET-MAD's zero-point and 300 K vibrations. The channel's edges are HSE06's at r²SCAN's lattice, with the valence edge raised as spin–orbit coupling raises r²SCAN's. The code is our DFT code, but for the channel's lattice and spin–orbit shift and the glass's ε∞, which are VASP's.", "check_against_measurements": {"summary": "This method failed its check, against internal photoemission from one group on 12 channels and photoemission from seven groups on silicon. Between channels, a change in the insulator's conduction edge over the channel's valence edge was 0.68 eV off (root mean square), where 0.5 was allowed and predicting no change gives 0.70. A change of insulator was 0.69 eV off for electrons, against 0.64, and 0.87 for holes, against 0.92. Without silica, both were about twice as far off as predicting no change. Against internal photoemission, the conduction edges of insulators other than silica lay 0.5 eV too low on silicon, on average, and 0.5 eV too high on germanium. Barriers for holes were 0.7 eV too high on average, and Al₂O₃'s and HfO₂'s on silicon 0.9 to 2.3 eV too high. Nine of the alloy channels weren't compared, SiGe among them. The channel's gap, which the barrier for electrons subtracts, is unchecked, as are the density, the permittivity and the bonds.", "properties": {}}, "caveats": ["The potential feels no long-range field, and it sets where the ions near the interface end up, and so the interface's dipole. Melting eight pairs again in r²SCAN moved their mean barriers by up to 0.7 eV, and the standard errors leave that out.", "A stack has a gap if r²SCAN gives it over 0.3 eV at its one k-point. The others are averaged in, and the mean is unsound if they are the majority.", "By our own rule, a cell is partly crystallised if its cations' strongest Bragg peak is over half a perfect crystal's. Glassy ones have 0.15 to 0.4 of it, and some lie between.", "The hybrid's gaps of these glasses can miss those of real films by about 2 eV either way. Silica's is 9.9 eV against a measured 8.9 (Afanas'ev and Stesmans, 2000)."], "this_stack": {"electron_barrier_ev": 2.259, "hole_barrier_ev": 2.189, "r2scan_gap_at_one_k_point_ev": 1.608}, "mean_of_all_stacks": {"electron_barrier_ev": 2.495, "hole_barrier_ev": 1.953, "percent_with_a_gap": 100.0}, "partly_crystallised": false, "strongest_bragg_peak_of_the_cations": 0.213, "mean_atom_of_the_channel_faces": {"bonds_to_insulator_anions": 2.312, "bonds_to_insulator_cations": 0.375, "bonds_along_the_face": 0.0, "share_with_under_four_bonds": 0.062}, "largest_force_left_ev_angstrom": 0.083, "quench_ps": 14.1, "structure_from_learned_potential": {"lattice_angstrom": [[11.81, 0.0, 0.0], [0.0, 11.81, 0.0], [0.0, 0.0, 31.991]], "sites_fractional": [["In", 0.9664, 0.992, 0.4693], ["In", 0.2618, 0.2631, 0.4535], ["In", 0.0316, 0.5194, 0.4568], ["In", 0.2427, 0.7392, 0.4423], ["In", 0.525, 0.0127, 0.4761], ["In", 0.7333, 0.2431, 0.4584], ["In", 0.495, 0.4768, 0.4774], ["In", 0.7538, 0.7687, 0.4576], ["P", 0.132, 0.3813, 0.4105], ["P", 0.3872, 0.1177, 0.4185], ["P", 0.1155, 0.8937, 0.4184], ["P", 0.3968, 0.6176, 0.4172], ["P", 0.6129, 0.3808, 0.4166], ["P", 0.8772, 0.1296, 0.4154], ["P", 0.6217, 0.8891, 0.4159], ["P", 0.8787, 0.6287, 0.4163], ["In", 0.0014, 0.2516, 0.3683], ["In", 0.2554, 0.0072, 0.3701], ["In", 0.0004, 0.7542, 0.369], ["In", 0.2609, 0.507, 0.3675], ["In", 0.4978, 0.2481, 0.3695], ["In", 0.7518, 0.004, 0.3689], ["In", 0.5069, 0.7552, 0.3696], ["In", 0.7488, 0.5009, 0.3706], ["P", 0.125, 0.125, 0.323], ["P", 0.375, 0.375, 0.323], ["P", 0.125, 0.625, 0.323], ["P", 0.375, 0.875, 0.323], ["P", 0.625, 0.125, 0.323], ["P", 0.875, 0.375, 0.323], ["P", 0.625, 0.625, 0.323], ["P", 0.875, 0.875, 0.323], ["In", 0.0, 0.0, 0.2769], ["In", 0.25, 0.25, 0.2769], ["In", 0.0, 0.5, 0.2769], ["In", 0.25, 0.75, 0.2769], ["In", 0.5, 0.0, 0.2769], ["In", 0.75, 0.25, 0.2769], ["In", 0.5, 0.5, 0.2769], ["In", 0.75, 0.75, 0.2769], ["P", 0.125, 0.375, 0.2307], ["P", 0.375, 0.125, 0.2307], ["P", 0.125, 0.875, 0.2307], ["P", 0.375, 0.625, 0.2307], ["P", 0.625, 0.375, 0.2307], ["P", 0.875, 0.125, 0.2307], ["P", 0.625, 0.875, 0.2307], ["P", 0.875, 0.625, 0.2307], ["In", 0.0, 0.25, 0.1846], ["In", 0.25, 0.0, 0.1846], ["In", 0.0, 0.75, 0.1846], ["In", 0.25, 0.5, 0.1846], ["In", 0.5, 0.25, 0.1846], ["In", 0.75, 0.0, 0.1846], ["In", 0.5, 0.75, 0.1846], ["In", 0.75, 0.5, 0.1846], ["P", 0.125, 0.125, 0.1384], ["P", 0.375, 0.375, 0.1384], ["P", 0.125, 0.625, 0.1384], ["P", 0.375, 0.875, 0.1384], ["P", 0.625, 0.125, 0.1384], ["P", 0.875, 0.375, 0.1384], ["P", 0.625, 0.625, 0.1384], ["P", 0.875, 0.875, 0.1384], ["In", 0.0018, 0.9966, 0.0904], ["In", 0.2481, 0.2545, 0.0911], ["In", 0.0037, 0.496, 0.0877], ["In", 0.2481, 0.7501, 0.0912], ["In", 0.5039, 0.0031, 0.0905], ["In", 0.756, 0.2461, 0.0914], ["In", 0.4992, 0.5024, 0.0927], ["In", 0.753, 0.7523, 0.0905], ["P", 0.1376, 0.3772, 0.0387], ["P", 0.3849, 0.1416, 0.0447], ["P", 0.1257, 0.8705, 0.0419], ["P", 0.3775, 0.6283, 0.0462], ["P", 0.64, 0.3897, 0.0482], ["P", 0.8717, 0.1132, 0.0428], ["P", 0.6412, 0.8877, 0.0434], ["P", 0.8842, 0.6325, 0.0386], ["In", 0.0118, 0.2268, 0.0013], ["In", 0.2584, 0.0082, 0.0041], ["In", 0.0246, 0.7347, 0.9863], ["In", 0.2884, 0.5003, 0.9878], ["In", 0.5102, 0.2829, 0.0009], ["In", 0.7848, 0.9719, 0.9843], ["In", 0.4904, 0.776, 0.0058], ["In", 0.7131, 0.5538, 0.9997], ["O", 0.619, 0.006, 0.5766], ["Sc", 0.7986, 0.5263, 0.5118], ["O", 0.5243, 0.7833, 0.5986], ["O", 0.8093, 0.6953, 0.7906], ["Sc", 0.6512, 0.0943, 0.914], ["O", 0.0012, 0.3083, 0.5811], ["O", 0.273, 0.3802, 0.935], ["O", 0.3704, 0.375, 0.6797], ["O", 0.4295, 0.8208, 0.6729], ["Sc", 0.1429, 0.9093, 0.6086], ["O", 0.2354, 0.1832, 0.5866], ["O", 0.7505, 0.0819, 0.8624], ["O", 0.3772, 0.5027, 0.8229], ["O", 0.461, 0.4419, 0.9759], ["Sc", 0.3238, 0.5632, 0.6937], ["O", 0.809, 0.1095, 0.9412], ["O", 0.0776, 0.1948, 0.8877], ["Sc", 0.8904, 0.1479, 0.886], ["O", 0.6791, 0.0994, 0.4917], ["O", 0.5112, 0.865, 0.5155], ["O", 0.4793, 0.5602, 0.5342], ["O", 0.9987, 0.7792, 0.8366], ["Sc", 0.0785, 0.1701, 0.5564], ["Sc", 0.5241, 0.4012, 0.6339], ["O", 0.4733, 0.8262, 0.885], ["O", 0.5716, 0.2707, 0.6689], ["O", 0.6028, 0.2966, 0.5913], ["O", 0.3793, 0.5961, 0.912], ["O", 0.1152, 0.4573, 0.8766], ["Sc", 0.1055, 0.2139, 0.8245], ["Sc", 0.993, 0.4744, 0.5642], ["O", 0.7234, 0.3646, 0.5061], ["Sc", 0.2191, 0.3545, 0.7124], ["O", 0.0822, 0.6025, 0.7931], ["O", 0.3014, 0.6896, 0.5608], ["O", 0.7639, 0.7813, 0.8745], ["Sc", 0.3856, 0.9998, 0.6783], ["Sc", 0.9768, 0.72, 0.7718], ["Sc", 0.8773, 0.0602, 0.6301], ["O", 0.3861, 0.897, 0.9743], ["O", 0.267, 0.7022, 0.7303], ["O", 0.7305, 0.7228, 0.5694], ["O", 0.946, 0.4351, 0.5024], ["O", 0.8151, 0.8706, 0.7282], ["O", 0.3058, 0.106, 0.9209], ["Sc", 0.9362, 0.0015, 0.7357], ["O", 0.4262, 0.0948, 0.5242], ["Sc", 0.9049, 0.7878, 0.5591], ["O", 0.0466, 0.7169, 0.9141], ["Sc", 0.5664, 0.7132, 0.5394], ["Sc", 0.7499, 0.6238, 0.8432], ["O", 0.3966, 0.5895, 0.6328], ["O", 0.8008, 0.4789, 0.571], ["O", 0.6489, 0.001, 0.7882], ["Sc", 0.6483, 0.3574, 0.8442], ["Sc", 0.4386, 0.7889, 0.7392], ["O", 0.6372, 0.9396, 0.9384], ["Sc", 0.1458, 0.0473, 0.9129], ["O", 0.4955, 0.093, 0.8751], ["O", 0.6517, 0.5025, 0.8103], ["Sc", 0.4753, 0.2369, 0.7189], ["O", 0.5142, 0.3784, 0.8838], ["O", 0.9894, 0.6997, 0.7051], ["Sc", 0.1183, 0.3345, 0.9182], ["Sc", 0.3461, 0.3364, 0.7971], ["O", 0.9453, 0.0909, 0.5214], ["Sc", 0.7855, 0.6062, 0.6157], ["Sc", 0.4512, 0.9742, 0.5672], ["O", 0.6739, 0.6385, 0.4915], ["Sc", 0.8519, 0.4271, 0.9137], ["Sc", 0.3189, 0.2386, 0.6357], ["O", 0.9659, 0.9524, 0.6724], ["O", 0.7116, 0.4803, 0.9407], ["O", 0.6415, 0.2254, 0.8073], ["Sc", 0.0979, 0.1046, 0.6705], ["Sc", 0.6269, 0.7827, 0.9121], ["O", 0.8841, 0.5517, 0.8707], ["O", 0.4892, 0.6135, 0.7156], ["O", 0.1476, 0.6383, 0.4804], ["O", 0.9267, 0.7184, 0.6215], ["O", 0.5983, 0.6742, 0.965], ["Sc", 0.5376, 0.5136, 0.9259], ["O", 0.2334, 0.6554, 0.8566], ["Sc", 0.0362, 0.9413, 0.821], ["Sc", 0.557, 0.676, 0.661], ["O", 0.0723, 0.8285, 0.5579], ["O", 0.7134, 0.0069, 0.6536], ["Sc", 0.3486, 0.762, 0.6166], ["Sc", 0.9213, 0.8291, 0.896], ["O", 0.29, 0.4796, 0.7502], ["Sc", 0.7364, 0.8476, 0.7831], ["Sc", 0.2505, 0.091, 0.7588], ["Sc", 0.4091, 0.2344, 0.9031], ["O", 0.8339, 0.9289, 0.5867], ["O", 0.8494, 0.8758, 0.4983], ["O", 0.2916, 0.3003, 0.8554], ["O", 0.7875, 0.1592, 0.5862], ["Sc", 0.1809, 0.8428, 0.7106], ["O", 0.1556, 0.5235, 0.5699], ["O", 0.1987, 0.2724, 0.7708], ["O", 0.179, 0.7516, 0.6442], ["O", 0.1669, 0.0608, 0.8155], ["O", 0.0897, 0.0868, 0.7312], ["O", 0.9509, 0.6334, 0.5364], ["O", 0.1177, 0.0986, 0.9719], ["Sc", 0.6702, 0.9941, 0.718], ["O", 0.3814, 0.3591, 0.5924], ["O", 0.0677, 0.8661, 0.759], ["O", 0.3188, 0.9341, 0.7373], ["O", 0.4397, 0.0949, 0.6232], ["O", 0.427, 0.6967, 0.794], ["O", 0.403, 0.1654, 0.7809], ["O", 0.951, 0.4973, 0.6311], ["O", 0.97, 0.3387, 0.9485], ["O", 0.3734, 0.3548, 0.4934], ["Sc", 0.5097, 0.5291, 0.7751], ["Sc", 0.7775, 0.0385, 0.5408], ["O", 0.1858, 0.6438, 0.9705], ["Sc", 0.6079, 0.1414, 0.6261], ["O", 0.9426, 0.1785, 0.821], ["O", 0.5912, 0.6316, 0.8767], ["O", 0.2087, 0.9714, 0.6654], ["Sc", 0.2545, 0.6144, 0.7881], ["O", 0.5374, 0.1987, 0.9458], ["O", 0.1611, 0.4985, 0.6801], ["O", 0.5255, 0.0699, 0.7059], ["Sc", 0.4343, 0.6798, 0.8575], ["Sc", 0.7466, 0.316, 0.5656], ["Sc", 0.5332, 0.0998, 0.8139], ["O", 0.2343, 0.8945, 0.9076], ["O", 0.3051, 0.9101, 0.5904], ["O", 0.1901, 0.2077, 0.5085], ["O", 0.1542, 0.2701, 0.6611], ["O", 0.9412, 0.1932, 0.6617], ["O", 0.7994, 0.1001, 0.7362], ["O", 0.3184, 0.1625, 0.6991], ["Sc", 0.2231, 0.7253, 0.9169], ["Sc", 0.0061, 0.3361, 0.6426], ["O", 0.0492, 0.0555, 0.6048], ["O", 0.599, 0.8345, 0.7412], ["O", 0.7168, 0.7456, 0.6553], ["Sc", 0.3968, 0.9588, 0.9153], ["Sc", 0.8781, 0.8029, 0.6758], ["Sc", 0.3407, 0.2349, 0.5416], ["Sc", 0.7856, 0.1171, 0.8003], ["Sc", 0.14, 0.6789, 0.5419], ["Sc", 0.6804, 0.8698, 0.6097], ["O", 0.7889, 0.3124, 0.8777], ["O", 0.9932, 0.9832, 0.8833], ["O", 0.4874, 0.369, 0.761], ["O", 0.882, 0.9611, 0.797], ["Sc", 0.2918, 0.4725, 0.8781], ["O", 0.8926, 0.846, 0.9593], ["Sc", 0.0598, 0.6217, 0.6558], ["Sc", 0.3379, 0.5265, 0.5745], ["Sc", 0.0496, 0.6137, 0.8571], ["O", 0.6332, 0.5368, 0.6364]]}, "structure_after_r2scan": {"lattice_angstrom": [[11.81, 0.0, 0.0], [0.0, 11.81, 0.0], [0.0, 0.0, 31.991]], "sites_fractional": [["In", 0.9535, 0.9747, 0.471], ["In", 0.2537, 0.256, 0.4571], ["In", 0.0116, 0.505, 0.4584], ["In", 0.2319, 0.7242, 0.4439], ["In", 0.5153, 0.9995, 0.4791], ["In", 0.7211, 0.2339, 0.4588], ["In", 0.5108, 0.4385, 0.4861], ["In", 0.7404, 0.7554, 0.4588], ["P", 0.1273, 0.3763, 0.4126], ["P", 0.3811, 0.1127, 0.4206], ["P", 0.1098, 0.8847, 0.4206], ["P", 0.392, 0.6098, 0.4203], ["P", 0.6066, 0.373, 0.4158], ["P", 0.8727, 0.1227, 0.4182], ["P", 0.6147, 0.8839, 0.4174], ["P", 0.8715, 0.6249, 0.4162], ["In", 0.9974, 0.2464, 0.3695], ["In", 0.2506, 0.0022, 0.3712], ["In", 0.9972, 0.7502, 0.3694], ["In", 0.2581, 0.5044, 0.3691], ["In", 0.4905, 0.2408, 0.3695], ["In", 0.7473, 0.9995, 0.37], ["In", 0.4975, 0.7477, 0.371], ["In", 0.7443, 0.4963, 0.3704], ["P", 0.125, 0.125, 0.323], ["P", 0.375, 0.375, 0.323], ["P", 0.125, 0.625, 0.323], ["P", 0.375, 0.875, 0.323], ["P", 0.625, 0.125, 0.323], ["P", 0.875, 0.375, 0.323], ["P", 0.625, 0.625, 0.323], ["P", 0.875, 0.875, 0.323], ["In", 0.0, 0.0, 0.2769], ["In", 0.25, 0.25, 0.2769], ["In", 0.0, 0.5, 0.2769], ["In", 0.25, 0.75, 0.2769], ["In", 0.5, 0.0, 0.2769], ["In", 0.75, 0.25, 0.2769], ["In", 0.5, 0.5, 0.2769], ["In", 0.75, 0.75, 0.2769], ["P", 0.125, 0.375, 0.2307], ["P", 0.375, 0.125, 0.2307], ["P", 0.125, 0.875, 0.2307], ["P", 0.375, 0.625, 0.2307], ["P", 0.625, 0.375, 0.2307], ["P", 0.875, 0.125, 0.2307], ["P", 0.625, 0.875, 0.2307], ["P", 0.875, 0.625, 0.2307], ["In", 0.0, 0.25, 0.1846], ["In", 0.25, 0.0, 0.1846], ["In", 0.0, 0.75, 0.1846], ["In", 0.25, 0.5, 0.1846], ["In", 0.5, 0.25, 0.1846], ["In", 0.75, 0.0, 0.1846], ["In", 0.5, 0.75, 0.1846], ["In", 0.75, 0.5, 0.1846], ["P", 0.125, 0.125, 0.1384], ["P", 0.375, 0.375, 0.1384], ["P", 0.125, 0.625, 0.1384], ["P", 0.375, 0.875, 0.1384], ["P", 0.625, 0.125, 0.1384], ["P", 0.875, 0.375, 0.1384], ["P", 0.625, 0.625, 0.1384], ["P", 0.875, 0.875, 0.1384], ["In", 0.0038, 0.9942, 0.09], ["In", 0.2471, 0.2535, 0.0916], ["In", 0.0035, 0.4939, 0.0883], ["In", 0.2476, 0.7503, 0.0902], ["In", 0.5028, 0.0014, 0.0911], ["In", 0.7573, 0.244, 0.0923], ["In", 0.4998, 0.5005, 0.0926], ["In", 0.7543, 0.7493, 0.091], ["P", 0.1314, 0.371, 0.0395], ["P", 0.3808, 0.1363, 0.046], ["P", 0.128, 0.8725, 0.0402], ["P", 0.3721, 0.6201, 0.0468], ["P", 0.64, 0.3838, 0.0492], ["P", 0.8623, 0.1036, 0.0448], ["P", 0.6364, 0.8809, 0.0449], ["P", 0.8798, 0.6257, 0.0399], ["In", 0.9991, 0.2194, 0.0045], ["In", 0.2577, 0.0145, 0.9991], ["In", 0.0218, 0.7272, 0.9892], ["In", 0.2812, 0.4867, 0.9892], ["In", 0.5079, 0.2725, 0.0037], ["In", 0.7755, 0.9556, 0.986], ["In", 0.4853, 0.7681, 0.0076], ["In", 0.7071, 0.5465, 0.0007], ["O", 0.6023, 0.9818, 0.5784], ["Sc", 0.781, 0.5174, 0.5166], ["O", 0.5071, 0.7597, 0.6002], ["O", 0.7939, 0.6724, 0.794], ["Sc", 0.6363, 0.0739, 0.9171], ["O", 0.9921, 0.2822, 0.5833], ["O", 0.2661, 0.3554, 0.9384], ["O", 0.3503, 0.3513, 0.6829], ["O", 0.4109, 0.7935, 0.6752], ["Sc", 0.1266, 0.8836, 0.6114], ["O", 0.2224, 0.1516, 0.5892], ["O", 0.7344, 0.0586, 0.8657], ["O", 0.3631, 0.4754, 0.8255], ["O", 0.4531, 0.4296, 0.9801], ["Sc", 0.3058, 0.5342, 0.6955], ["O", 0.7939, 0.0929, 0.9441], ["O", 0.0616, 0.1748, 0.8885], ["Sc", 0.874, 0.1265, 0.8882], ["O", 0.6676, 0.0956, 0.4963], ["O", 0.4982, 0.8456, 0.5173], ["O", 0.4719, 0.5357, 0.5387], ["O", 0.984, 0.7555, 0.8398], ["Sc", 0.0669, 0.1444, 0.5587], ["Sc", 0.5036, 0.3771, 0.6365], ["O", 0.4543, 0.8023, 0.8874], ["O", 0.5477, 0.2422, 0.6704], ["O", 0.581, 0.273, 0.5932], ["O", 0.3661, 0.5727, 0.9152], ["O", 0.1055, 0.4368, 0.8822], ["Sc", 0.0844, 0.1886, 0.8252], ["Sc", 0.9769, 0.4446, 0.5644], ["O", 0.6799, 0.3609, 0.5072], ["Sc", 0.2, 0.3282, 0.7152], ["O", 0.0663, 0.5773, 0.7969], ["O", 0.2847, 0.6619, 0.5629], ["O", 0.7513, 0.756, 0.8782], ["Sc", 0.3677, 0.9721, 0.6805], ["Sc", 0.9598, 0.6929, 0.7746], ["Sc", 0.8591, 0.0387, 0.6319], ["O", 0.3833, 0.8881, 0.9765], ["O", 0.2485, 0.6746, 0.733], ["O", 0.7159, 0.6929, 0.5715], ["O", 0.9174, 0.4152, 0.5019], ["O", 0.7954, 0.8473, 0.7304], ["O", 0.2915, 0.0844, 0.9309], ["Sc", 0.9163, 0.9773, 0.7381], ["O", 0.4121, 0.0714, 0.5272], ["Sc", 0.8886, 0.7649, 0.562], ["O", 0.0351, 0.6953, 0.9173], ["Sc", 0.5504, 0.6922, 0.5405], ["Sc", 0.7353, 0.6001, 0.8462], ["O", 0.38, 0.5616, 0.6347], ["O", 0.7836, 0.4489, 0.5736], ["O", 0.6308, 0.9753, 0.7922], ["Sc", 0.6315, 0.334, 0.8477], ["Sc", 0.4203, 0.7617, 0.7413], ["O", 0.6259, 0.9182, 0.9406], ["Sc", 0.1258, 0.0277, 0.9151], ["O", 0.4752, 0.0696, 0.8794], ["O", 0.6338, 0.4786, 0.8141], ["Sc", 0.4564, 0.2088, 0.7218], ["O", 0.5, 0.3575, 0.8886], ["O", 0.9699, 0.6747, 0.708], ["Sc", 0.1095, 0.3086, 0.9218], ["Sc", 0.3293, 0.3095, 0.8], ["O", 0.9329, 0.0674, 0.5248], ["Sc", 0.7687, 0.5785, 0.6181], ["Sc", 0.4341, 0.947, 0.569], ["O", 0.6602, 0.6256, 0.4928], ["Sc", 0.8406, 0.4067, 0.9158], ["Sc", 0.3018, 0.2116, 0.6384], ["O", 0.9451, 0.93, 0.6751], ["O", 0.7021, 0.4655, 0.943], ["O", 0.6208, 0.1996, 0.8122], ["Sc", 0.0783, 0.0785, 0.6729], ["Sc", 0.612, 0.763, 0.9137], ["O", 0.8719, 0.53, 0.873], ["O", 0.4703, 0.5876, 0.7177], ["O", 0.1294, 0.6255, 0.4812], ["O", 0.9081, 0.6941, 0.6245], ["O", 0.5905, 0.6615, 0.9675], ["Sc", 0.5269, 0.4944, 0.9285], ["O", 0.2217, 0.6329, 0.8589], ["Sc", 0.0182, 0.9163, 0.8227], ["Sc", 0.5394, 0.6499, 0.6629], ["O", 0.0556, 0.8006, 0.5617], ["O", 0.6934, 0.9837, 0.6557], ["Sc", 0.331, 0.7336, 0.6185], ["Sc", 0.9083, 0.8061, 0.8987], ["O", 0.2724, 0.4527, 0.753], ["Sc", 0.7188, 0.8235, 0.7854], ["Sc", 0.2327, 0.0635, 0.7612], ["Sc", 0.3941, 0.2142, 0.9083], ["O", 0.8161, 0.9051, 0.5893], ["O", 0.8339, 0.8596, 0.5016], ["O", 0.2811, 0.2747, 0.8595], ["O", 0.768, 0.1384, 0.588], ["Sc", 0.1624, 0.8151, 0.7133], ["O", 0.14, 0.4939, 0.5674], ["O", 0.181, 0.2471, 0.7739], ["O", 0.1618, 0.7251, 0.6473], ["O", 0.1487, 0.0352, 0.8184], ["O", 0.0708, 0.0618, 0.734], ["O", 0.9324, 0.6081, 0.5394], ["O", 0.0992, 0.0961, 0.972], ["Sc", 0.6509, 0.9684, 0.7203], ["O", 0.3619, 0.3335, 0.5959], ["O", 0.0483, 0.8403, 0.7616], ["O", 0.2994, 0.9061, 0.7402], ["O", 0.4238, 0.0655, 0.6263], ["O", 0.4099, 0.6691, 0.7961], ["O", 0.3837, 0.1386, 0.7843], ["O", 0.937, 0.4735, 0.6313], ["O", 0.9598, 0.3245, 0.9511], ["O", 0.3686, 0.3365, 0.4996], ["Sc", 0.493, 0.5022, 0.7773], ["Sc", 0.7645, 0.0167, 0.5421], ["O", 0.1807, 0.6336, 0.974], ["Sc", 0.5903, 0.1164, 0.6263], ["O", 0.9222, 0.1544, 0.8229], ["O", 0.576, 0.6107, 0.8795], ["O", 0.1899, 0.9447, 0.6685], ["Sc", 0.2385, 0.5878, 0.7903], ["O", 0.5263, 0.1818, 0.9493], ["O", 0.1394, 0.4713, 0.6831], ["O", 0.5038, 0.0416, 0.7109], ["Sc", 0.4185, 0.6555, 0.8594], ["Sc", 0.7187, 0.292, 0.5644], ["Sc", 0.5139, 0.0736, 0.8176], ["O", 0.2183, 0.8766, 0.9115], ["O", 0.2882, 0.883, 0.5933], ["O", 0.1784, 0.1936, 0.5112], ["O", 0.1378, 0.2426, 0.6635], ["O", 0.9235, 0.1706, 0.6639], ["O", 0.7786, 0.0756, 0.739], ["O", 0.3005, 0.1361, 0.702], ["Sc", 0.2109, 0.7062, 0.9186], ["Sc", 0.9916, 0.3123, 0.6446], ["O", 0.0321, 0.0301, 0.6078], ["O", 0.58, 0.8094, 0.7446], ["O", 0.6978, 0.7218, 0.6575], ["Sc", 0.3831, 0.9376, 0.9167], ["Sc", 0.8587, 0.7788, 0.6782], ["Sc", 0.3271, 0.2112, 0.5446], ["Sc", 0.7658, 0.0923, 0.8031], ["Sc", 0.1238, 0.6531, 0.5429], ["Sc", 0.6628, 0.8466, 0.6115], ["O", 0.7734, 0.2909, 0.881], ["O", 0.9777, 0.9619, 0.8857], ["O", 0.4705, 0.3416, 0.7638], ["O", 0.8625, 0.9364, 0.7996], ["Sc", 0.281, 0.4477, 0.8813], ["O", 0.8865, 0.8325, 0.962], ["Sc", 0.0406, 0.5973, 0.6584], ["Sc", 0.3233, 0.4989, 0.5737], ["Sc", 0.0368, 0.5902, 0.8605], ["O", 0.617, 0.5099, 0.6401]]}, "definitions": "The barrier for holes is the channel's valence edge less the insulator's, and that for electrons is the insulator's conduction edge less the channel's. By our own rule, the glass's valence edge passes over one filled level for every 20 anions, which in oxides usually puts it 0.2 to 0.7 eV under the highest, and with nitrogen can put it further. Its conduction edge passes over up to as many empty levels that are spread over fewer than ten atoms.", "run_times": ["r²SCAN and HSE06 on the channel's crystal in our DFT code (8 atoms): 28 s on 16 vCPUs (AMD EPYC).", "melt, quench and vibrations of the glass with PET-MAD, 6 runs (105 atoms): 959 to 2,937 s each on 4 vCPUs (AMD EPYC, Intel Xeon).", "r²SCAN relaxation of the glass in our DFT code, 6 runs (105 atoms): 75 to 466 s each on 16 vCPUs (AMD EPYC, Intel Xeon).", "levels of the glass in our DFT code, once with HSE06 and twice with dielectric-dependent PBE0, 6 runs (105 atoms): 253 to 497 s each on 16 vCPUs (AMD EPYC).", "melt and quench of the insulator on the channel with PET-MAD, 10 runs (245 atoms): 768 to 1,720 s each on 16 vCPUs (AMD EPYC, Intel Xeon).", "r²SCAN relaxation of the stack in our DFT code, 10 runs (245 atoms): 176 to 704 s each on 16 vCPUs (AMD EPYC, Intel Xeon)."]}